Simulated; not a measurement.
{"formula": "Bi3InSe6", "space_group": "Cmc2_1", "property": "dielectric response", "method": {"name": "r²SCAN perturbation theory for the field, and r²SCAN+rVV10 finite displacements for the vibrations, at 0 K", "program": "dft", "known_error": "In our tests of r²SCAN on salts of Pb or Bi, without spin–orbit coupling, the static permittivity was typically 17% from the measured one and up to 68% (12 crystals), and the electronic permittivity was typically 26% too low where it was over 10 (6 crystals)."}, "notes": ["r²SCAN can greatly overstate the polar distortion of a salt of Pb or Bi, and the frequencies and the static permittivity may then be well off.", "The indices and the reflectance, at normal incidence, hold well below the gap and above the vibrations, and the polarisability is by Clausius and Mossotti's relation. A single permittivity is a mean over directions, and the single index and the reflectance follow from the mean electronic permittivity. The principal indices are listed lowest first, and the birefringence is their spread.", "Tensors have x along a and y in the plane of a and b, and a Born tensor is that of the atom at its site's listed position, with a row for each direction of the field. An element's sites are numbered in the structure's order.", "The listed frequencies are harmonic, at Γ and transverse, with each degenerate set given once. Stability away from Γ wasn't calculated.", "The static permittivity is for a cell that keeps its shape, so it leaves out any part from a piezoelectric strain.", "The remaining notes are on the crystal's structure and ground state.", "Without spin–orbit coupling, the gap in r²SCAN+rVV10 of a compound of Pb, Bi or Po can be far wider than the real one, as it is in PbTe and Bi₂Te₃.", "With spin–orbit coupling a gap in r²SCAN+rVV10 is usually too narrow, so it needn't be nearer the real one than the gap without."], "caution": "Some of these results are doubtful; see the notes after them.", "structure": {"cell": {"a": 11.509, "b": 14.255, "c": 6.956}, "sites": [["Bi", "4a", 0, 0.0972, 0], ["Bi", "8b", 0.1865, 0.3999, 0.098], ["In", "4a", 0, 0.3011, 0.6267], ["Se", "4a", 0, 0.2769, 0.2638], ["Se", "4a", 0, 0.4642, 0.793], ["Se", "8b", 0.1627, 0.0338, 0.2977], ["Se", "8b", 0.1721, 0.2281, 0.8206]], "relaxed_in": "r²SCAN+rVV10", "starting_structure": "a calculated one from the Alexandria database"}, "values": {"static_permittivity": 131, "electronic_permittivity": 14.7, "ionic_permittivity": 116, "refractive_index": 3.84, "principal_refractive_indices": [3.741, 3.776, 3.988], "birefringence": 0.247, "reflectance_below_the_gap": 0.344, "electronic_polarisability_Å3_per_formula_unit": 55.9, "static_permittivity_tensor": [[190, 0, 0], [0, 141, 0], [0, 0, 60.8]], "electronic_permittivity_tensor": [[15.9, 0, 0], [0, 14.0, 0], [0, 0, 14.3]], "born_charges_e": [{"site": "Bi1", "mean": 5.67, "tensor": [[7.22, 0, 0], [0, 4.99, -0.33], [0, -0.71, 4.79]]}, {"site": "Bi2", "mean": 6.3, "tensor": [[7.26, 0.43, 0.37], [0.16, 6.05, -0.33], [0.61, -0.08, 5.58]]}, {"site": "In", "mean": 2.84, "tensor": [[2.11, 0, 0], [0, 2.46, -0.36], [0, 0.08, 3.96]]}, {"site": "Se1", "mean": -3.21, "tensor": [[-3.16, 0, 0], [0, -3.02, -0.09], [0, 0.4, -3.45]]}, {"site": "Se2", "mean": -3.97, "tensor": [[-4.82, 0, 0], [0, -3.63, 1.41], [0, 1.13, -3.48]]}, {"site": "Se3", "mean": -3.63, "tensor": [[-4.7, -0.26, -1.01], [-0.1, -2.5, -0.29], [-0.78, -0.27, -3.68]]}, {"site": "Se4", "mean": -3.33, "tensor": [[-3.24, 0.61, 1.16], [0.59, -3.95, -0.97], [1.08, -0.63, -2.81]]}], "infrared_active_frequencies_cm-1": [18, 21, 26, 31, 39, 45, 50, 52, 58, 65, 67, 68, 69, 81, 86, 89, 93, 93, 95, 100, 105, 107, 111, 115, 115, 119, 120, 128, 130, 133, 134, 136, 139, 152, 155, 167, 174, 181, 184, 193, 195, 196, 228, 229], "permittivity_that_each_adds": [33.4, 15.6, 9.15, 0.05, 32.0, 2.15, 0.11, 3.85, 0.88, 0.05, 1.24, 0.68, 1.35, 4.2, 0.0, 1.05, 2.13, 0.06, 0.06, 0.06, 1.52, 0.59, 0.06, 2.9, 0.63, 0.55, 0.01, 0.01, 0.03, 0.23, 0.21, 0.0, 0.1, 0.02, 0.05, 0.22, 0.0, 0.06, 0.02, 0.28, 0.0, 0.17, 0.0, 0.16], "other_optical_frequencies_cm-1": [14, 26, 44, 59, 69, 95, 97, 109, 110, 128, 132, 168, 195], "highest_polar_longitudinal_frequency_cm-1": 235}, "ground_state": {"method": "r²SCAN+rVV10", "program": "dft", "energy_above_hull_meV_per_atom": 68, "magnetic_order": "none"}, "notes_on_the_results": {"notes": ["The least direct gap is only 1.33 eV in r²SCAN+rVV10, whose gaps are usually too narrow, and spin–orbit coupling is left out, so the electronic permittivity and the figures that follow from it may be far off.", "Of the 116 that the ions add to the mean permittivity, 33.4 comes from the vibration at 18 cm⁻¹ (kinetic energy 88% Bi and 10% Se), 32.0 from that at 39 cm⁻¹ (40% Se, 40% Bi and 20% In) and 15.6 from that at 21 cm⁻¹ (92% Bi). The polar vibrations' mean frequency, weighted by what each adds and taken over inverse squares, is 25 cm⁻¹.", "The lowest optical vibration's kinetic energy is 89% Bi and 10% Se, and the highest one's 56% Se and 44% In.", "The lowest frequency is too near zero to tell whether the crystal would distort, since for such a vibration a real one under 20 cm⁻¹ can't be told from an imaginary one.", "The remaining notes are on the crystal's structure and ground state.", "Another structure of this formula, one from the Materials Project in space group R3m, lies 64 meV per atom below the crystal.", "The ground state's band edges weren't searched for again with spin–orbit coupling, so its gap with that may be too wide."]}, "run_times": {"this_property": ["r²SCAN+rVV10 finite-difference Γ-point phonons with their ground state, 2 runs (20 atoms): 12 min (48 k-points) and 1.8 h (180 k-points) on 16 vCPUs (Intel Xeon).", "r²SCAN DFPT permittivity and Born charges with their ground state (20 atoms, 48 k-points, 150-point k-mesh for the density and further k-points of its own for the field's response): 8.6 min on 16 vCPUs (Intel Xeon).", "Together these used 34 vCPU-hours."]}}